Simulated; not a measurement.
{"defect": "Al in place of Ga", "passivant": "H", "place": "4.1 Å into the amorphous InGaZnO₄ from interface 1, amorphous InGaZnO₄ under amorphous SiO₂", "stack": "amorphous SiO₂ on amorphous InGaZnO₄ (model 2)", "series": ["H beside an impurity on one Ga site of amorphous InGaZnO₄ (at Ga19) in a stack of amorphous SiO₂ on amorphous InGaZnO₄ (model 2), by the impurity", "H beside Al on the Ga site of amorphous InGaZnO₄ in a stack of amorphous SiO₂ on amorphous InGaZnO₄ (model 2), by its depth at interface 1, amorphous InGaZnO₄ under amorphous SiO₂"], "model": "The clean cell has 245 atoms and is 11.0 × 11.0 Å in the plane. It repeats 14 Å of amorphous InGaZnO₄ and 13 Å of amorphous SiO₂, with no vacuum. The periodic stack has 14 Å of amorphous InGaZnO₄ and 13 Å of amorphous SiO₂, with two abrupt interfaces and no hydrogen. Both glasses were melted and quenched together, with walls to keep their cations from mixing, on the learned potential NEP89, and then annealed on the learned potential PET-MAD, while a restraint kept the layers from polarising along the normal. This one was chosen from 8 that r²SCAN relaxed, by their energies, gaps, built-in fields and odd coordinations. r²SCAN aged it by keeping whichever of 280 local disturbances lowered it, and relaxed its atoms and its period at a fixed area. It is one model of many possible local structures.", "method": "Plane-wave PAW DFT in our DFT code, with waves that fade out about a cutoff of 510 eV and end at 561, the one k-point (¼, ¼, ¼) and 0.01 eV of Gaussian smearing. The meta-GGA r²SCAN and the screened hybrid HSE06 each relaxed all the atoms, at a fixed lattice. The learned potential PET-MAD, which knows no charge, relaxed 50 starts of the bare defect and 80 with the passivant, and proposed their forms. Rough neutral single points, and then the relaxed states' orbitals, suggested which charges could be stable with the Fermi level between about -0.3 and 2.9 eV on HSE06's scale below. No charge past ±4 was tried, nor past ±2 in a cell that differs from the clean one only by an O atom or an added H. r²SCAN relaxed the likeliest forms, and any that were built by rule, with the charge +2, +1, 0 or −1 when bare and +1 or 0 with the passivant. In each charge that the bare defect or the passivated one held, it also relaxed any new form among the lowest two that another learned potential found from those forms and 32 or more distortions. For the bare and the passivated defect that search had two rounds, whose starts and forms are counted together, repeats included. The second had more and other distortions, and handed up to twice as many forms to r²SCAN. HSE06 relaxed the lowest of them, and further starts. Each charge's lowest state was then solved again with a free spin and a search for lower electronic states. A charge counts only if it stays at the defect, and its periodic images are removed by this study's own solution of Komsa and Pasquarello's model for layered dielectrics. The single points are only of the charges that HSE06 holds. So small a cell can't show a shallow level. A layer's band edges are calculated apart, in the same functional on a k-mesh, and lined up by the potential at its inner atoms. They are the bulk material's, and lack a thin layer's confinement, though a monolayer's are those of the lone sheet. A crystal's have r²SCAN's shift from spin–orbit coupling, which nothing else has, and a glass's lie in the tails of its bands. No energy has vibrations or temperature.", "known_errors": "Against 10 measured activation energies of H₂'s reaction with dangling bonds and of the H's loss, with zero-point terms, HSE06 was 0.35 eV off on average (16% of their size). That missed our marks, but beat predicting no change between like cases. The others' mean misses were: HISS 0.36 eV (17%), r²SCAN 0.39 eV (18%). At the Si and Ge of a channel, its barriers counted from H₂ in the gas were on average 0.33 eV too low (21%), and its energies to free an H atom 0.48 eV too high (18%). Some of the measured barriers count from H₂ dissolved in the oxide, which could move that first error by 0.1 eV (6%) either way. Those are all in Si, SiGe, SiC or SiO₂, and no other material's, passivant's or step's energy was checked. r²SCAN's anharmonic X–H stretches were on average 2.6% from 12 measured ones, some of them on free surfaces. That failed our check, as it did no better between like cases than predicting no change. Against 10 measured levels of dangling bonds at Si and SiC under SiO₂, HSE06 was 0.58 eV off on average (28% of the gap). That failed our check, as it did no better between like cases than predicting no change. On Si its +1/0 levels were on average 0.31 eV too low (28%), and its 0/−1 levels 0.13 eV too high (12%). On SiC those of a C adatom over a second-layer C, which may not be the measured centre, were 2.01 eV too high (62%). Against 46 measured levels of main-group defects in bulk crystals, placed in the middle of such stacks' channels, HSE06 gave a value for 43, and was 0.13 eV off on average (7% of the gap). That missed our marks, but beat predicting no change between like cases. Against 24 measured levels of transition metals placed likewise, HSE06 was 0.18 eV off on average (13% of the gap). That passed our check. Against 9 measured levels in insulators, which are less surely assigned, HSE06 gave a value for 7, and was 0.54 eV off on average (8% of the insulator's calculated gap), mostly too low. That missed our marks, but beat predicting no change between like cases. Against 36 measured valence offsets at insulators, HSE06 was 0.73 eV off on average (36% of their size), mostly too low. That missed our marks, but beat predicting no change between like cases. HSE06's isotropic hyperfine couplings were a median of 22% from 9 measured ones. That missed our marks, but beat predicting no change between like cases. This stack's HSE06 barrier for holes from amorphous InGaZnO₄ into amorphous SiO₂, as a mean over its interfaces, is 0.48 eV (30%) under one laboratory's measurement. A 4×4 k-mesh moved r²SCAN's formation energies of seven defects by up to 0.03 eV (about 1%) in a stack on Si that is 12 Å wide, and a Si vacancy's by 0.18 eV (about 5%) in one of 11 Å. The search for forms had one round unless the method says two, and it can miss a lower one, above all in a glass. After one round, a harder search put some charge over 0.1 eV lower in r²SCAN in 18 of 70 random defects, by 0.55 eV on average (19% of those formation energies) and up to 1.3. After two, a third round did so in 8 of 50 others, by 0.47 eV on average (23% of those formation energies) and up to 1.0. A state with fewer than two unpaired electrons had our DFT code's light search for lower electronic states, and its standard one lowered none of 180 such states. In 139 defects, VASP's r²SCAN levels on the same structures differed by 0.02 eV on average (0.8% of the first layer's HSE06 gap). In 73 cases drawn at random, a wider search from another seed found a passivated form over 0.1 eV lower in r²SCAN for 21, by up to 3.44 eV (74% of its binding energy). In 69 cases, VASP's r²SCAN binding energy on the same structures differed by 0.03 eV on average (0.5%).", "notes": ["The lone interstitial: In HSE06's charge +1 it brings the new bonds Ga7–O228, Zn46–O88, Zn48–O63 and O111–H246.", "Bare: None of the other charges that were tried gave HSE06 a deep level in that range. This cell can't show a shallow level.", "With the passivant: Other charges were tried only in r²SCAN, which gave none that HSE06 took up. This cell can't show a shallow level."], "conventions": "Edges, levels and orbitals count from each functional's own valence edge of amorphous InGaZnO₄, where that layer comes nearest to the bare defect, though a lone interstitial inside that layer counts from the edge at its own place. A built-in field makes that edge vary with depth, which moves any energy that changes the charge. A binding energy is what it takes to remove the passivant, and a reaction energy is negative where passivation gives energy off. An energy at an edge or at mid-gap has the Fermi level there in amorphous InGaZnO₄, and each defect in its lowest held charge. Atoms keep their numbers in the clean stack, added ones follow those, and z runs across the layers. Each near atom is at its periodic image nearest the defect, so a bond may cross the cell's edge. An IAO charge is an atom's charge in our DFT code's intrinsic atomic orbitals.", "band_edges_eV": {"HSE06": {"amorphous InGaZnO₄": {"valence": 0.0, "conduction": 2.62}, "amorphous SiO₂": {"valence": -1.45, "conduction": 6.02}}, "HISS": {"amorphous InGaZnO₄": {"valence": 0.0, "conduction": 3.55}, "amorphous SiO₂": {"valence": -1.62, "conduction": 6.92}}, "TASK": {"amorphous InGaZnO₄": {"valence": 0.0, "conduction": 2.47}, "amorphous SiO₂": {"valence": -1.69, "conduction": 6.81}}, "r²SCAN": {"amorphous InGaZnO₄": {"valence": 0.0, "conduction": 1.51}, "amorphous SiO₂": {"valence": -1.44, "conduction": 4.92}}}, "binding_energy_eV": {"against a free H atom": {"at the valence edge": {"HSE06": 5.39, "HISS": 5.92, "r²SCAN": 4.55}, "at mid-gap": {"HSE06": 4.08, "HISS": 4.15, "r²SCAN": 3.8}, "at the conduction edge": {"HSE06": 2.76, "HISS": 2.37, "r²SCAN": 3.04}}, "against interstitial H, as found at one place 5.0 Å into the amorphous InGaZnO₄": {"at the valence edge, where HSE06 gives that the charge +1": {"HSE06": 0.2, "r²SCAN": 0.22}, "at mid-gap, where HSE06 gives that the charge +1": {"HSE06": 0.2, "r²SCAN": 0.22}, "at the conduction edge, where HSE06 gives that the charge +1": {"HSE06": 0.2, "r²SCAN": 0.22}}}, "reaction_energy_at_mid-gap_eV": {"exchanging atoms with H₂ molecules": {"HSE06": -1.81, "HISS": -1.88, "r²SCAN": -1.46}}, "effect on the gap of amorphous InGaZnO₄": {"bare, it is neutral across the gap; with the passivant, it has the charge +1 across the gap, as a fixed charge or an ionised donor": ["HSE06", "HISS", "r²SCAN"]}, "lowest_held_charges_as_the_Fermi_level_rises_through_that_gap": {"bare": {"HSE06": ["0"], "HISS": ["0"], "TASK": ["0"], "r²SCAN": ["0"]}, "passivated": {"HSE06": ["+1"], "HISS": ["+1"], "r²SCAN": ["+1"]}}, "charge_transition_levels_eV": {"bare": "No deep level was found.", "passivated": "No deep level was found."}, "agreement_of_the_functionals": {"spread_of_the_binding_energy_at_mid-gap": "0.35 eV, or 9% of HSE06's binding energy", "all_give_the_reaction_with_the_elements_one_sign": true, "all_give_one_effect_on_the_gap": true}, "bare_at_mid-gap_in_HSE06": [{"charge": "0", "net_spin_moment_mu_B": 0, "atoms": [{"atom": "Al246", "bonds_angstrom": {"O107": 1.774, "O127": 1.775, "O106": 1.775, "O202": 1.783}, "bond_angles_degrees": [100.4, 100.7, 107.8, 111.9, 116.2, 120.6], "iao_charge": 1.27}], "new_bonds_angstrom": {"O106–Al246": 1.77, "O107–Al246": 1.77, "O127–Al246": 1.77, "O202–Al246": 1.78}, "largest_move_of_a_host_atom_angstrom": {"within 5 Å": 0.11, "beyond": 0.04}, "included_correction_for_periodic_images_eV": 0.0}], "passivated_in_HSE06": [{"charge": "+1", "net_spin_moment_mu_B": 0, "atoms": [{"atom": "Al246", "bonds_angstrom": {"O127": 1.76, "O106": 1.769, "O202": 1.778, "O107": 1.787}, "bond_angles_degrees": [100.5, 102.2, 107.7, 109.6, 118.1, 119.6], "iao_charge": 1.27}, {"atom": "H247", "bonds_angstrom": {"O126": 0.978}, "iao_charge": 0.4}], "new_bonds_angstrom": {"O106–Al246": 1.77, "O107–Al246": 1.79, "O126–H247": 0.98, "O127–Al246": 1.76, "O202–Al246": 1.78}, "largest_move_of_a_host_atom_angstrom": {"within 5 Å": 0.33, "beyond": 0.11}, "included_correction_for_periodic_images_eV": 0.04, "near_atoms_angstrom": {"O126": [-0.78, -0.77, 0.38], "O107": [0.87, 0.01, -1.54], "Al246": [1.22, 1.57, -0.73], "H247": [-1.22, -1.57, 0.73], "In32": [1.1, -1.79, -0.41], "Ga6": [-1.75, 0.72, 1.07], "Zn48": [-1.12, -0.74, -1.86], "O106": [1.5, 1.56, 1.01], "O202": [-0.26, 2.56, -0.82], "O105": [-0.03, -2.52, -2.02], "O120": [-1.85, 0.21, 2.82], "O131": [-3.4, 0.6, 0.25], "O111": [-2.8, -1.72, -1.52], "O127": [2.67, 2.1, -1.56], "O222": [-1.05, -3.61, 0.46], "Ga20": [-3.8, -1.2, -0.1], "Ga17": [-0.78, 3.88, 0.5], "O221": [-3.44, -2.06, 1.47], "In23": [-2.95, -4.13, 1.13]}}], "hydrogen's_vibrations_in_r²SCAN": {"charge": "+1", "stretches_with_only_that_bond's_atoms_moving_per_cm": [{"bond": "O126–H247", "length_angstrom": 0.983, "with_H": {"harmonic": 3455, "anharmonic_fundamental": 3233}, "with_D": {"harmonic": 2515, "anharmonic_fundamental": 2397}}], "harmonic_modes_of_its_H_with_all_other_atoms_held_per_cm": [721, 1009, 3354], "their_zero_point_energy_eV": {"H": 0.315, "D": 0.223}}, "higher_forms_with_the_passivant": {"charge +1": {"r²SCAN": [{"eV_higher": 0.04, "net_spin_moment_mu_B": 0, "new_bonds_angstrom": {"O106–Al246": 1.77, "O107–Al246": 1.78, "O127–Al246": 1.76, "O202–Al246": 1.78, "O222–H247": 0.99}, "broken_bonds_angstrom": {"In34–O82": 2.91}}, {"eV_higher": 0.33, "net_spin_moment_mu_B": 0, "new_bonds_angstrom": {"In30–O111": 2.19, "In30–O212": 2.26, "O106–Al246": 1.77, "O107–Al246": 1.78, "O127–Al246": 1.77, "O202–Al246": 1.78, "O215–H247": 0.96}, "broken_bonds_angstrom": {"In30–O191": 2.88, "In30–O215": 3.34}}, {"eV_higher": 0.5, "net_spin_moment_mu_B": 0, "new_bonds_angstrom": {"O78–H247": 0.99, "O106–Al246": 1.78, "O107–Al246": 1.78, "O127–Al246": 1.79, "O202–Al246": 1.79}, "broken_bonds_angstrom": {"In34–O82": 2.76}}, {"eV_higher": 0.57, "net_spin_moment_mu_B": 0, "new_bonds_angstrom": {"O106–Al246": 1.88, "O106–H247": 1.01, "O107–Al246": 1.75, "O127–Al246": 1.74, "O202–Al246": 1.76}, "broken_bonds_angstrom": {"Zn58–O113": 2.94}}, {"eV_higher": 0.63, "net_spin_moment_mu_B": 0, "new_bonds_angstrom": {"O106–Al246": 1.78, "O107–Al246": 1.78, "O126–Al246": 2.01, "O127–Al246": 2.01, "O127–H247": 0.97, "O202–Al246": 1.79}, "broken_bonds_angstrom": {"Ga12–O127": 2.38}}, {"eV_higher": 0.74, "net_spin_moment_mu_B": 0, "new_bonds_angstrom": {"O106–Al246": 1.75, "O107–Al246": 1.76, "O127–Al246": 1.75, "O202–Al246": 1.84, "O202–H247": 1.01}, "broken_bonds_angstrom": {"Zn45–O63": 2.64, "Zn58–O113": 2.67}}, {"eV_higher": 1.28, "net_spin_moment_mu_B": 0, "new_bonds_angstrom": {"O106–Al246": 1.75, "O107–Al246": 1.75, "O127–Al246": 1.73, "O202–Al246": 1.87, "O202–H247": 0.98}}]}}, "charges_tried_and_not_held_with_the_passivant": {"r²SCAN": {"0": "an electron lay in the stack's own empty states, wholly or in part"}}, "run_times": ["r²SCAN relaxation in our DFT code, 56 runs (245 to 246 atoms): 64 to 854 s each on 16 vCPUs (AMD EPYC, Intel Xeon).", "search of the defect's forms with the learned potential PET-MAD, 6 runs (245 to 246 atoms): 136 to 391 s each on 16 vCPUs (AMD EPYC, Intel Xeon).", "r²SCAN single point with a search for lower states in our DFT code, 6 runs (245 to 246 atoms): 119 to 209 s each on 16 vCPUs (AMD EPYC).", "r²SCAN rough single points on the proposed forms in our DFT code, 12 runs (245 to 246 atoms): 78 to 186 s each on 16 vCPUs (AMD EPYC).", "relaxations with a learned potential, and not DFT, 9 runs (245 to 246 atoms): 5 to 17 s each on one shared H100.", "HSE06 relaxation in our DFT code, 3 runs (245 to 246 atoms): 450 to 722 s each on 16 vCPUs (AMD EPYC, Intel Xeon).", "HSE06 single point with a search for lower states in our DFT code, 4 runs (245 to 246 atoms): 36 to 42 s each on one H200.", "HSE06 relaxation in our DFT code, 7 runs (245 to 246 atoms): 17 to 92 s each on one H200.", "HISS single point with a search for lower states in our DFT code, 2 runs (245 atoms): 61 to 94 s each on one H200.", "TASK single point with a search for lower states in our DFT code, 2 runs (245 atoms): 170 to 189 s each on 16 vCPUs (AMD EPYC).", "HSE06 single point with a search for lower states in our DFT code (246 atoms): 1,354 s on 32 vCPUs (Intel Xeon).", "HISS single point with a search for lower states in our DFT code (246 atoms): 55 s on one H100.", "r²SCAN displacements of hydrogen in our DFT code (246 atoms): 857 s on 16 vCPUs (Intel Xeon)."]}